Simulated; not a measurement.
{"formula": "La4CoCd", "space_group": "F-43m", "property": "orbital make-up of the electronic states", "method": {"name": "r²SCAN, with Löwdin's projections of the states", "program": "our DFT code", "known_error": "In our tests on 61 crystals, our DFT code and VASP agreed within 0.05 eV on a centre and 1 point on a share nine times in ten, but another choice of orbitals often changes a share by 10 to 60% of itself, and typically moves a centre by 0.1 eV, or by 0.3 for an early metal's d and 0.7 for a metal's p."}, "notes": ["Our DFT code projects the states on free atoms' orbitals, made orthogonal by Löwdin's method, and our own script averages over energy, so counts and shares are approximate.", "A shell's centre is the mean energy of the middle 80% of its filled states, over all its element's atoms, and its marks are the means around their 10% and 90% points. Its count includes its share of the bonds, so a formally empty shell has one too.", "In our tests against measurement (in arXiv:1505.05245 and arXiv:2007.11150), r²SCAN put the d states of Zn and Cd 1.6 to 3.2 eV too high.", "Energies are from the Fermi level, and states are counted down to −12 eV, or −17 for La 5d and Cd 4d. A shell may have gaps between its marks, so its centre is a mean and needn't be a level. Weight in a distant band can pull a mark far out, and the centre too.", "Densities of states are of both spins, and are converged to about 5%, except beside narrow peaks and in dips. Those at the Fermi level are averaged over about 0.1 eV, so beside a steep edge they take in its tail.", "The rest of the states lies in shells that aren't named, such as most elements' outer s, or in no orbital, as between the atoms. Most metals' empty p shells aren't projected on, so their neighbours' counts and shares take in part of that weight.", "The d shell of La is wide enough to take in part of the neighbours' states, so its weight in the filled states and at the Fermi level can be too high.", "The f shell of La is empty in the free atom, so its count is mixed in from other states, and its weight in the filled states and at the Fermi level depends much on the projection.", "The remaining notes are on the crystal's structure and ground state.", "r²SCAN puts the magnetic metals Cr, Fe and Co too low in energy beside many of their compounds, so one that has been made can seem unstable, most of all where that element is among its competing phases."], "structure": {"cell": {"a": 14.067}, "sites": [["La", "16e", 0.0953, 0.0953, 0.0953], ["La", "24f", 0.3087, 0, 0], ["La", "24g", 0.5606, 0.25, 0.25], ["Co", "16e", 0.8896, 0.8896, 0.8896], ["Cd", "16e", 0.3276, 0.3276, 0.3276]], "relaxed_in": "r²SCAN", "starting_structure": "a calculated one from the Materials Project"}, "values": {"filled_shells": {"La 5d": {"electrons_per_atom": 2.4, "centre_eV": -1.31, "lower_mark_eV": -3.0, "upper_mark_eV": -0.3}, "La 4f": {"electrons_per_atom": 0.1, "centre_eV": -1.03, "lower_mark_eV": -2.2, "upper_mark_eV": -0.2}, "Co 3d": {"electrons_per_atom": 7.9, "centre_eV": -1.48, "lower_mark_eV": -1.9, "upper_mark_eV": -0.9}, "Cd 4d": {"electrons_per_atom": 9.9, "centre_eV": -8.79, "lower_mark_eV": -9.1, "upper_mark_eV": -8.5}}, "states_at_the_fermi_level_per_eV_per_atom": 0.79, "mean_states_per_eV_per_atom_in_ranges_from_the_fermi_level": {"−1.5 to 0 eV": 1.29, "−0.3 to 0 eV": 1.01, "0 to 0.3 eV": 0.8, "0 to 1.5 eV": 1.36}, "shares_at_the_fermi_level_percent": {"La 5d": 68, "Co 3d": 10, "La 4f": 6, "the rest": 15}, "states_at_the_fermi_level_per_eV_per_atom_of_its_element": {"La 5d": 0.81, "La 4f": 0.075, "Co 3d": 0.49, "Cd 4d": 0.01}}, "ground_state": {"method": "r²SCAN", "program": "our DFT code", "energy_above_hull_meV_per_atom": 5, "magnetic_order": "none"}, "notes_on_the_results": {"notes": ["Within 1.5 eV of the Fermi level the density of states, per eV and atom and averaged over about 0.1 eV, is highest (2.33) at −1.30 eV. It stays above half of that from −2.03 to −0.58 eV, which reaches beyond those 1.5 eV. Within 1.5 eV of the Fermi level it is lowest (0.74) at −0.35 eV."]}, "run_times": {"this_property": ["Our DFT code, r²SCAN single point with density of states (24 atoms, 5×5×5 k-mesh, 8×8×8 k-mesh for the density of states): 2.1 min on 16 vCPUs (AMD EPYC)."]}}